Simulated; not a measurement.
{"formula": "K3Cu8Se6", "space_group": "C2/m", "property": "orbital make-up of the electronic states", "method": {"name": "r²SCAN, with Löwdin's projections of the states", "program": "our DFT code", "known_error": "In our tests on 61 crystals, our DFT code and VASP agreed within 0.05 eV on a centre and 1 point on a share nine times in ten, but another choice of orbitals often changes a share by 10 to 60% of itself, and typically moves a centre by 0.1 eV, or by 0.3 for an early metal's d and 0.7 for a metal's p."}, "notes": ["Our DFT code projects the states on free atoms' orbitals, made orthogonal by Löwdin's method, and our own script averages over energy, so counts and shares are approximate.", "A shell's centre is the mean energy of the middle 80% of its filled states, over all its element's atoms, and its marks are the means around their 10% and 90% points. Its count includes its share of the bonds, so a formally empty shell has one too.", "Energies are from the Fermi level, and states are counted down to −12 eV, or −17 for K 3p and Se 4p. A shell may have gaps between its marks, so its centre is a mean and needn't be a level. Weight in a distant band can pull a mark far out, and the centre too.", "Densities of states are of both spins, and are converged to about 5%, except beside narrow peaks and in dips. Those at the Fermi level are averaged over about 0.1 eV, so beside a steep edge they take in its tail.", "The empty d shell of K isn't projected on, though those of Ca, Sr and Ba are. So the other atoms' figures take in part of that weight, and can read up to about a fifth higher than they would beside one of those three.", "The rest of the states lies in shells that aren't named, such as most elements' outer s, or in no orbital, as between the atoms. Most metals' empty p shells aren't projected on, so their neighbours' counts and shares take in part of that weight.", "These states are calculated without spin–orbit coupling, which would split Se 4p."], "structure": {"cell": {"a": 17.939, "b": 3.955, "c": 10.082, "beta": 105.69}, "sites": [["K", "2a", 0, 0, 0], ["K", "4i", 0.1901, 0, 0.2987], ["Cu", "4i", 0.0174, 0, 0.6364], ["Cu", "4i", 0.1979, 0, 0.9112], ["Cu", "4i", 0.3953, 0, 0.2183], ["Cu", "4i", 0.4217, 0, 0.4707], ["Se", "4i", 0.1566, 0, 0.6477], ["Se", "4i", 0.3413, 0, 0.9769], ["Se", "4i", 0.4612, 0, 0.7135]], "relaxed_in": "r²SCAN", "starting_structure": "a measured one from the Crystallography Open Database"}, "values": {"filled_shells": {"K 3p": {"electrons_per_atom": 6.0, "centre_eV": -14.66, "lower_mark_eV": -14.9, "upper_mark_eV": -14.3}, "Cu 3d": {"electrons_per_atom": 9.8, "centre_eV": -2.42, "lower_mark_eV": -4.0, "upper_mark_eV": -1.1}, "Se 4p": {"electrons_per_atom": 5.0, "centre_eV": -3.54, "lower_mark_eV": -5.7, "upper_mark_eV": -0.7}}, "states_at_the_fermi_level_per_eV_per_atom": 0.33, "mean_states_per_eV_per_atom_in_ranges_from_the_fermi_level": {"−1.5 to 0 eV": 0.78, "−0.3 to 0 eV": 0.41, "0 to 0.3 eV": 0.2, "0 to 1.5 eV": 0.074}, "shares_at_the_fermi_level_percent": {"Se 4p": 54, "Cu 3d": 42, "the rest": 4}, "states_at_the_fermi_level_per_eV_per_atom_of_its_element": {"Cu 3d": 0.29, "Se 4p": 0.5}}, "ground_state": {"method": "r²SCAN", "program": "our DFT code", "energy_above_hull_meV_per_atom": 14, "magnetic_order": "none"}, "notes_on_the_results": {"notes": ["Within 1.5 eV of the Fermi level the density of states, per eV and atom and averaged over about 0.1 eV, is highest (1.22) at −1.00 eV. Unaveraged, it is under 0.002, as in a gap or a very light band, from about +0.28 to +0.88 eV."]}, "run_times": {"this_property": ["Our DFT code, r²SCAN single point with density of states (17 atoms, 324 k-points, 2,023-point k-mesh for the density of states): 3.1 min on 16 vCPUs (AMD EPYC)."]}}